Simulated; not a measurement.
{"formula": "Y2CdGe2", "space_group": "P4/mbm", "property": "Seebeck coefficient against doping and temperature", "of": {"carriers": "electrons"}, "method": {"name": "Boltzmann equation at a constant relaxation time, on HSE06's bands with spin–orbit coupling, as our own script fitted them to its levels and r²SCAN's", "program": "The DFT code and BoltzTraP2 26.3.1", "known_error": "In our tests on five undoped semimetals at 300 K, it had the wrong sign in two, and missed the measured coefficients by 8 to 79 μV/K, while it gave another, Fe₂VAl, a false gap of about 1 eV. In later tests with the DFT code on ScAs and WSi₂, whose bands overlap by over 1 eV, it had the right signs, and missed their small coefficients by up to 7 μV/K. Our only test on a doped crystal whose bands overlap by over 0.1 eV in r²SCAN was Cu₃SbSe₄, which is really a semiconductor, and there it missed measured coefficients by up to 370 μV/K."}, "notes": ["Each mass is that of one parabolic band with as many electrons and the same conductivity or Seebeck coefficient. Those are of the electrons alone, and count the undoped crystal's own among them.", "The values without an axis are for grains of all orientations side by side.", "While one sign of carrier conducts, the coefficient depends on how the relaxation time changes with energy, and not on its length. The second set of values has scattering in proportion to the density of states, which in doped crystals missed measurements by more, nearly always falling short, and sometimes had the wrong sign. Among undoped semimetals it had the measured sign in CoSi, NbP, NbAs, TaAs and ScAs, but on r²SCAN's bands not in Fe₂VAl.", "Doping only moves the Fermi level in the static crystal's bands, which is crude at 10²¹ per cm³. Phonon drag and polarons are left out, and whether the crystal can be so doped or so heated isn't calculated."], "caution": "Some of these results are doubtful; see the notes after them.", "values": {"net_doping_per_cm3": [1e+18, 1e+19, 1e+20, 1e+21], "seebeck_coefficient_microvolt_per_K": {"300 K": [-1, -1, -1, 1], "600 K": [1, 1, 1, 3], "900 K": [4, 4, 4, 5]}, "seebeck_coefficient_with_scattering_by_density_of_states_microvolt_per_K": {"300 K": [-1, -1, -1, -1], "600 K": [0, 0, 0, -1], "900 K": [2, 2, 2, -1]}, "seebeck_coefficient_by_axis_microvolt_per_K": {"a": {"300 K": [5, 5, 6, 5], "600 K": [12, 12, 12, 13], "900 K": [21, 21, 21, 20]}, "c": {"300 K": [-9, -9, -9, -5], "600 K": [-15, -15, -15, -9], "900 K": [-19, -19, -18, -13]}}, "conductivity_over_relaxation_time_1e18_per_ohm_m_s": {"300 K": [180, 180, 180, 180], "600 K": [180, 180, 180, 180], "900 K": [180, 180, 180, 180]}, "conductivity_over_relaxation_time_by_axis_1e18_per_ohm_m_s": {"a": {"300 K": [160, 160, 160, 150], "600 K": [160, 160, 160, 150], "900 K": [160, 160, 160, 150]}, "c": {"300 K": [240, 240, 240, 260], "600 K": [230, 230, 240, 250], "900 K": [230, 230, 230, 250]}}, "undoped_seebeck_coefficient_microvolt_per_K": {"300 K": -1, "600 K": 1, "900 K": 4}, "undoped_seebeck_coefficient_with_scattering_by_density_of_states_microvolt_per_K": {"300 K": -1, "600 K": 0, "900 K": 2}, "undoped_seebeck_coefficient_by_axis_microvolt_per_K": {"a": {"300 K": 5, "600 K": 12, "900 K": 21}, "c": {"300 K": -9, "600 K": -15, "900 K": -19}}, "undoped_conductivity_over_relaxation_time_1e18_per_ohm_m_s": {"300 K": 180, "600 K": 180, "900 K": 180}, "undoped_conductivity_over_relaxation_time_by_axis_1e18_per_ohm_m_s": {"a": {"300 K": 160, "600 K": 160, "900 K": 160}, "c": {"300 K": 240, "600 K": 230, "900 K": 230}}, "undoped_carriers_of_each_sign_per_cm3": {"300 K": 1.2e+21, "600 K": 1.2e+21, "900 K": 1.3e+21}, "fermi_level_above_the_conduction_band_bottom_eV": {"300 K": [0.35, 0.35, 0.36, 0.44], "600 K": [0.35, 0.35, 0.36, 0.44], "900 K": [0.35, 0.35, 0.36, 0.44]}, "conductivity_mass_in_electron_masses": {"300 K": [0.45, 0.45, 0.46, 0.54], "600 K": [0.47, 0.47, 0.48, 0.56], "900 K": [0.5, 0.5, 0.51, 0.59]}, "seebeck_mass_in_electron_masses": {"300 K": [0.86, 0.86, 0.86, 0.78], "600 K": [0.86, 0.86, 0.85, 0.78], "900 K": [0.86, 0.86, 0.85, 0.79]}, "highest_power_factor_over_relaxation_time_1e10_W_per_m_K2_s": {"300 K": 0.0094}, "doping_at_that_power_factor_per_cm3": {"300 K": 1e+17}, "seebeck_coefficient_at_that_power_factor_microvolt_per_K": {"300 K": -1}, "overlap_of_these_bands_eV": 1.38}, "structure": {"cell": {"a": 7.296, "c": 4.198}, "sites": [["Y", "4g", 0.1789, 0.6789, 0], ["Cd", "2b", 0, 0, 0.5], ["Ge", "4h", 0.379, 0.879, 0.5]], "relaxed_in": "r²SCAN", "starting_structure": "a calculated one from the Materials Project"}, "ground_state": {"method": "r²SCAN", "program": "dft", "energy_above_hull_meV_per_atom": 0, "magnetic_order": "none"}, "notes_on_the_results": {"notes": ["The bands are r²SCAN's, corrected by a fit to HSE06's own levels at 37 k-points. Near the edges the fit misses a point that is left out of it by about 5 meV, on average.", "The bands have an overlap of 1.38 eV, against an overlap of 1.26 eV in r²SCAN with spin–orbit coupling. A narrow gap or an overlap can change much with the method, and these results with it. HSE06 was made self-consistent on a thin k-mesh, which can widen a narrow gap by about 0.05 eV.", "Within 0.3 eV of their bottom, the conduction bands have minima at a point near k = (0.38, 0, 0) (4 valleys) and at a point near k = (0.4, 0.31, 0) (8 valleys, 0.04 eV higher). Here k is in the reciprocal axes of the conventional cell. Valleys with a barrier of under 15 meV between them count as one.", "BoltzTraP2 interpolated the bands from 705 k-points that symmetry leaves distinct, and misses further points in and around the overlap by about 6 meV.", "If the real crystal has a gap, even HSE06 may leave it too narrow or closed, since the structure was relaxed without one, which can move the bonds that set it.", "The undoped crystal's own electrons and holes change the coefficient by 10 μV/K or more up to 10²¹ per cm³ at 300 K, up to 10²¹ at 600 K and up to 10²¹ at 900 K, and the second set's often at heavier doping and lower temperature too. Those values, of which some even have their sign reversed, hang on the overlap, and on giving electrons and holes the same relaxation time.", "The undoped values hang on the overlap, and the coefficient above all on the assumption that electrons and holes have the same relaxation time.", "The highest power factor is sought among the dopings of 10¹⁷ to 10²¹ per cm³ that give the coefficient the carriers' own sign, and leave the Fermi level within 0.5 eV of the overlap. At 300 K it is still rising at one of those limits. At 600 and 900 K there is no such doping. At 300 K its coefficient is under 100 μV/K in size, so the carriers' own conduction of heat would leave a poor thermoelectric."]}, "run_times": {"this_property": ["r²SCAN+SOC single point with band energies, 13 runs (10 atoms, 224 k-points): from 15 s (bands at 27 k-points) to 1.7 min (bands at 85 k-points) on 16 vCPUs, summing to 8.0 min.", "Gaussian-process model of a hybrid's correction to the bands, 3 runs: 1 to 2 s each on 4 vCPUs (AMD EPYC), summing to 5 s.", "HSE06+SOC single point with band energies, 2 runs (10 atoms, 16 k-points, light settings): 2.9 min (bands at 12 k-points) and 3.4 min (bands at 18 k-points) on 16 vCPUs (Intel Xeon).", "BoltzTraP2, band interpolation and Boltzmann transport (10 atoms, 14 bands, 705 irreducible k-points): 26 s on 4 vCPUs (AMD EPYC).", "BoltzTraP2, band interpolation and search for valleys (10 atoms, 14 bands, 705 irreducible k-points): 20 s on 4 vCPUs (AMD EPYC).", "Together these used 3.9 vCPU-hours."]}}